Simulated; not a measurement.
{"kind": "the pinning of a ferroelectric domain wall by a point defect", "material": "HfO₂", "phase": "the polar orthorhombic phase (Pca2₁), with its long axis a, its polar and spacer layers of oxygen stacked along b, and its polar axis c. Its non-polar parent is taken as the cubic fluorite", "condition": "on its own relaxed lattice", "wall": "180° wall on (100), with the tetragonal pattern reversed and the polar layers in register", "domains": "B is A under the operation (a,b,−c) about a cation's site of the cubic fluorite. The tetragonal pattern is the oxygen columns' alternating shift along a.", "route": "As the wall moves, the threefold oxygens pass through the cations' plane, into the next tetrahedron along c.", "defect": "Si in place of Hf paired with a vacancy of O, neutral", "site": "at (0, 0, 0) and (0.25, −0.25, 0.25) of the non-polar parent's cell. The oxygen's site has 3 cation neighbours in A and 3 in B", "method": "Plane-wave PAW DFT at 0 K, with no applied field and no zero-point energy, in our DFT code, whose builds are named with the runs below. The main method is r²SCAN+rVV10, on whose forces the structures were relaxed. The periodic cell has 192 sites and two walls, and is 42 Å long. Its vectors are held at the clean cell's, midway through a step. The defect repeats every 7.1 Å along the wall, one to 51 Å², and every energy is for that area. One wall was put at 6 places, 2.6 Å apart. At each, the defect began on its own site, wherever the switching had carried that, and its diffusion wasn't searched. Deep in a domain the defect lies 11.1 Å or more from either wall. Each time DFT relaxed it, the learned potential PET-MAD then relaxed 11 shaken copies, and DFT tried the lowest other forms that it found, and those from the wall's other places, if any. PET-MAD also relaxed up to 25 starts each time with one nearby oxygen moved by about 1 Å. DFT tried up to three low forms from those, and any like forms from the other places, short of a hop, which lowered 4 of the 8 structures, by up to 0.12 eV. Switching carries one part of the defect along, and a wall that leaves it behind wasn't calculated. At its lowest place, the host's moves and any empty site count from a clean cell whose wall lies only about there, which can shift them by 0.1 Å or more. A climbing elastic band joins each place to the next. It began on the clean wall's path, and on another too where PET-MAD found a lower one from other orders of the moving rows. The values in r²SCAN, PBEsol, LDA and HSE06 are single points on the main method's structures, stretched to each one's own lattice, which tend to agree better than separate relaxations would. Our DFT code's energies are on a shifted 2×2×1 k-mesh, at a cutoff of 540 eV (510 in HSE06). Its search for lower electronic states was on for each of those points. They began as closed shells, and all of the main method's were also tested with spin.", "numerical_checks": "For 55 cases in AlN, GaN and ZnO, a cell of 1.5 or 2 times the area, with longer columns, changed 54 bindings by 0.012 eV on average (7% of their mean size, and 0.15 eV at most, though some under 0.04 eV rose by half or more), and one by 0.22 eV, or 46% (GaN's N vacancy with a charge of +3, which took another form in the wider cell). But the barrier through the defect, less the clean wall's, fell in 46 of the 47 that have one, on average by about 100% of its mean size, and in nine enough to change its sign. For three defects in PbTiO₃, at 2.25 times the area, those two changes were 27% and 87%. For six at HfO₂'s Pbca wall, at twice the area, they were 7% and 104%, and for a charged vacancy the second changed sign. At another of HfO₂'s (010) walls three bindings fell by 8 to 38%, most for a charged vacancy that had held the wall partway through a step. So barriers, and such bindings, hold only for the cell that is named. Other walls of fluorites, and the niobates, hadn't been compared so. In 16 cases VASP's bindings on the same structures differed by 4% on average. Three times as many shaken copies changed none of 15 defects in AlN, HfO₂ and PbTiO₃ by over 1 meV, but shakes can miss a lower form altogether. Only fluorites can have had such starts, and the method says if they did. ", "series": ["The 180° wall on (100), with the tetragonal pattern reversed and the polar layers in register, moving so that the threefold oxygens pass through the cations' plane, into the next tetrahedron along c, in HfO₂, on its own relaxed lattice, with a defect at (0, 0, 0) and (0.25, −0.25, 0.25) of the non-polar parent's cell, in a supercell of 192 sites, changing the defect", "The 180° wall on (100), with the tetragonal pattern reversed and the polar layers in register, moving so that the threefold oxygens pass through the cations' plane, into the next tetrahedron along c, with Si in place of a cation paired with a vacancy of O, neutral, at (0, 0, 0) and (0.25, −0.25, 0.25) of the non-polar parent's cell, in a supercell of 192 sites, changing the crystal"], "lab_check": "No measured wall energy, barrier or binding energy was found for HfO₂ or ZrO₂, so these values are unchecked. Of the first twelve 180° walls calculated in Hf₀.₅Zr₀.₅O₂, the main method's lowest is the one that is locally Pbca, which is the one that has been imaged (PMC8814215). That is a weak test, since earlier calculations agree. A preprint's line scans find more La at two of HfO₂'s walls than in the domains (arXiv:2603.15041), and our mark, set beforehand, was that La paired with a vacancy binds by over 0.05 eV at more than half of the walls. It does so at four of the six that were calculated, one of them by only 0.07 eV, and the other two give no binding, since the vacancy hops. That too is weak, as it tests only a sign, and our rule for telling a hop was settled after those runs.", "doubts": ["The defect's own distortion blurs where the wall lies, so the wall's places are only numbered, as the bands join them. A wall can slide as it relaxes, and several starts can end as one, so the numbered places needn't be those where it was put, nor evenly spaced.", "Some of these results are doubtful; see the notes after them."], "frame": "The wall lies in the xy plane, with the domain A above it and B below, and a step moves it upwards, so that B grows. From the non-polar parent, A's cations are shifted against its anions towards +x, and B's towards −x, and at a 90° wall both towards +z as well. A row is a line of atoms along x.", "meanings": "The binding energy is how far the lowest of the wall's places lies below the defect deep in the domain that it prefers. It's about zero or negative for a defect that repels the wall. It's counted from the named site, and another may be far lower even in a domain. The highest climb is the largest rise from any place to a later one as the wall passes, where steps beyond those calculated are taken to have the clean barrier.", "binding_energy_eV": {"r²SCAN+rVV10": 0.631, "r²SCAN": 0.642, "PBEsol": 0.736, "LDA": 0.701, "HSE06": 0.614}, "energy_deep_in_B_less_that_deep_in_A_eV": {"r²SCAN+rVV10": 0.024, "r²SCAN": 0.027, "PBEsol": 0.023, "LDA": 0.023, "HSE06": 0.03}, "clean_wall's_barrier_eV": {"r²SCAN+rVV10": 0.097, "r²SCAN": 0.09, "PBEsol": 0.103, "LDA": 0.124, "HSE06": 0.097}, "highest_climb_to_pass_the_defect_upwards_and_downwards_eV": {"r²SCAN+rVV10": [0.88, 1.383], "r²SCAN": [0.916, 1.454], "PBEsol": [0.862, 1.297], "LDA": [0.851, 1.265], "HSE06": [0.963, 1.51]}, "agreement": "The methods agree on the sign of the defect's binding energy to the wall, and span 17% of the largest value. The methods agree on the sign of the highest climb to pass the defect, in the harder direction, less the clean wall's barrier, and span 19% of the largest value.", "as_the_wall_passes": {"states": ["defect deep in A", "wall at place 1", "top of band 1", "wall at place 2", "top of band 2", "wall at place 3", "top of band 3", "wall at place 4", "top of band 4", "wall at place 5", "top of band 5", "wall at place 6", "defect deep in B"], "energies_eV": {"r²SCAN+rVV10": [0.0, 0.085, 0.752, 0.233, 0.346, -0.287, -0.137, -0.552, -0.536, -0.631, 0.249, 0.188, 0.024], "r²SCAN": [0.0, 0.088, 0.812, 0.29, 0.392, -0.257, -0.115, -0.567, -0.55, -0.642, 0.274, 0.232, 0.027], "PBEsol": [0.0, 0.076, 0.561, 0.101, 0.215, -0.426, -0.294, -0.647, -0.627, -0.736, 0.115, 0.063, 0.023], "LDA": [0.0, 0.073, 0.564, 0.098, 0.237, -0.44, -0.28, -0.601, -0.576, -0.701, 0.15, 0.076, 0.023], "HSE06": [0.0, 0.09, 0.896, 0.366, 0.473, -0.206, -0.06, -0.534, -0.511, -0.614, 0.349, 0.307, 0.03]}}, "in_r²SCAN+rVV10": {"clean_wall_energy_mJ_per_m2": 268, "single_domain": {"lattice_Å": {"a": 5.231, "b": 5.018, "c": 5.043}, "change_of_polarisation_as_the_wall_passes_by_Berry_phases_µC_per_cm2": 136.1}, "deep_in_A": {"Si in place of Hf": {"distances_to_the_nearest_counter_ions_Å": [1.67, 1.67, 1.68, 1.69, 2.58, 2.62, 2.86, 3.51], "Bader_charge": 3.3}, "a vacancy of O": {"distances_of_the_nearest_counter_ions_from_the_empty_site_Å": [1.85, 2.05, 2.27, 2.95]}, "from_the_first_part_to_the_second_Å": [0.88, 0.83, 1.92], "furthest_move_of_a_host_atom": "O, by 0.78 Å"}, "deep_in_B": {"Si in place of Hf": {"distances_to_the_nearest_counter_ions_Å": [1.67, 1.67, 1.68, 1.7, 2.59, 2.61, 2.86, 3.53], "Bader_charge": 3.3}, "a vacancy of O": {"distances_of_the_nearest_counter_ions_from_the_empty_site_Å": [1.9, 2.04, 2.27, 2.95]}, "from_the_first_part_to_the_second_Å": [-0.87, 0.84, 1.92], "furthest_move_of_a_host_atom": "O, by 0.76 Å"}, "at_the_lowest_of_the_wall's_places": {"Si in place of Hf": {"distances_to_the_nearest_counter_ions_Å": [1.69, 1.73, 1.82, 2.62, 2.88, 2.9, 2.93, 3.3], "Bader_charge": 1.96}, "a vacancy of O": {"distances_of_the_nearest_counter_ions_from_the_empty_site_Å": [1.92, 1.96, 2.57, 2.9]}, "from_the_first_part_to_the_second_Å": [-0.71, 0.36, 1.8], "furthest_move_of_a_host_atom": "O, by 0.65 Å"}}, "from_the_last_filled_level_to_the_first_empty_one_on_the_k-mesh_deep_in_A_deep_in_B_and_at_the_lowest_place_eV": {"r²SCAN+rVV10": [1.71, 1.67, 2.55], "HSE06": [2.37, 2.33, 3.25], "with_the_walls_and_no_defect": {"r²SCAN+rVV10": 4.75, "HSE06": 5.88}}, "structure_in_r²SCAN+rVV10": {"about": "The atoms within 3.9 Å of the first-named part of the defect at the lowest of the wall's places, in Å from it.", "atoms": ["Si 0.000 0.000 0.000", "O -0.892 1.173 -0.818", "O 1.636 0.452 0.336", "O 0.626 -1.238 -1.183", "O 0.880 -2.100 1.303", "O 1.391 1.316 -2.152", "O -1.840 -1.914 1.175", "O -1.846 -1.501 -1.714", "Hf 2.023 -0.525 2.225", "Hf 2.116 2.347 -0.428", "O 0.698 3.042 1.067", "Hf -0.489 2.105 2.571", "Hf 1.975 -2.809 -0.292", "Hf -0.463 2.247 -2.639", "Hf 2.057 -0.402 -2.937", "O 1.649 1.314 2.933", "O -3.631 0.417 0.540", "O -1.188 0.573 -3.492", "O -1.745 3.137 1.043", "Hf -0.553 -2.776 2.498", "Hf -3.068 2.209 -0.292", "Hf -0.489 -2.733 -2.599", "Hf -3.037 -0.651 2.196", "O 3.237 -1.503 -1.543"]}, "notes_on_the_results": {"doubts": ["Deep in B the defect shifted 1 of the rows beside it by over a third of a reversal.", "At its lowest place the wall is partway through a step. Holding it there costs more for a larger area, so the binding depends on the defects' spacing.", "Band 2 has a well on its way. Between its images the highest climbs, upwards and downwards, are 0.32 and 0.63 eV in r²SCAN+rVV10, while the other values count only its top and its ends."]}, "run_times": ["r²SCAN+rVV10 relaxation of the unit cell in our DFT code, with starts or steps proposed by the learned potential PET-MAD, and its Berry phases (12 atoms): 73 s on 8 vCPUs (AMD EPYC).", "r²SCAN+rVV10 relaxations and elastic bands of a clean wall in our DFT code, with starts or steps proposed by the learned potential PET-MAD (96 atoms): 1,931 s on 8 vCPUs (AMD EPYC).", "r²SCAN+rVV10 single points in our DFT code, with a search for lower electronic states (96 atoms): 954 s on 8 vCPUs (AMD EPYC).", "r²SCAN+rVV10 relaxations and elastic bands of the clean wall in the defect's cell, in our DFT code, with starts or steps proposed by the learned potential PET-MAD (192 atoms): 2,864 s on 32 vCPUs (AMD EPYC).", "r²SCAN+rVV10 relaxations of the defect with the wall at one place, in our DFT code, with starts or steps proposed by the learned potential PET-MAD, 8 runs (191 atoms): 409 to 1,854 s each on 16 vCPUs (AMD EPYC, Intel Xeon).", "r²SCAN+rVV10 relaxations in our DFT code, where the defect's forms at the wall's places differed, from each other's, 2 runs (191 atoms): 2,585 to 3,022 s each on 16 vCPUs (AMD EPYC, Intel Xeon).", "a search by the learned potential PET-MAD for forms of the defect with one anion moved far, and r²SCAN+rVV10 relaxations in our DFT code of any low ones, 8 runs (191 atoms): 1,034 to 5,524 s each on 16 vCPUs (AMD EPYC, Intel Xeon).", "r²SCAN+rVV10 elastic bands of one step of the wall, in our DFT code, with starts or steps proposed by the learned potential PET-MAD, 5 runs (191 atoms): 1,665 to 14,216 s each on 16 vCPUs (AMD EPYC, Intel Xeon).", "r²SCAN+rVV10 single points in our DFT code, with a search for lower electronic states, 2 runs (191 to 192 atoms): 1,357 to 14,462 s each on 16 vCPUs (AMD EPYC).", "r²SCAN relaxation of the unit cell in our DFT code, with starts or steps proposed by the learned potential PET-MAD, and its Berry phases (12 atoms): 61 s on 8 vCPUs (AMD EPYC).", "r²SCAN single points in our DFT code, with a search for lower electronic states, 2 runs (191 to 192 atoms): 1,471 to 5,057 s each on 16 vCPUs (AMD EPYC, AMD EPYC 9755).", "PBEsol relaxation of the unit cell in our DFT code, with starts or steps proposed by the learned potential PET-MAD, and its Berry phases (12 atoms): 63 s on 8 vCPUs (AMD EPYC).", "PBEsol single points in our DFT code, with a search for lower electronic states, 2 runs (191 to 192 atoms): 311 to 3,255 s each on 16 vCPUs (AMD EPYC, Intel Xeon).", "LDA relaxation of the unit cell in our DFT code, with starts or steps proposed by the learned potential PET-MAD, and its Berry phases (12 atoms): 55 s on 8 vCPUs (AMD EPYC).", "LDA single points in our DFT code, with a search for lower electronic states, 2 runs (191 to 192 atoms): 309 to 1,069 s each on 16 vCPUs (AMD EPYC).", "HSE06 relaxation of the unit cell in our DFT code, with starts or steps proposed by the learned potential PET-MAD (12 atoms): 63 s on 8 vCPUs (AMD EPYC).", "HSE06 single points in our DFT code, with a search for lower electronic states (192 atoms): 183 s on one H200.", "HSE06 single points in our DFT code, with a search for lower electronic states (191 atoms): 372 s on one H100."]}